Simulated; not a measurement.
{"formula": "InSe", "space_group": "R3m", "property": "a dopant's or impurity's charge states, levels and formation energy", "of": {"defect": "interstitial Pd"}, "series": ["Guests between the atoms in InSe (R3m)", "Pd between the atoms in different crystals"], "results": {"r²SCAN+rVV10": {"method": {"name": "r²SCAN+rVV10 supercell at one k-point, searched from several starting structures in PBEsol, corrected for its size, and set against HSE06's band edges, with the energies of the states that are stable or nearly so from a larger supercell of 128 atoms at four k-points", "program": "VASP 6.6.1 for the supercells and the alignment of the band edges, and our DFT code for the host's permittivities, gap in HSE06 and competing phases, with our own scripts for the search, the relaxations and the size correction", "known_error": "As it's run here, against 10 measured levels of interstitials (all in Si or Ge), this method was 0.08 eV off on average, or 7% of the gap (18% at worst), where guessing mid-gap is 27% off. Any that it didn't find in the gap (2) count as at its edge. That passed our mark. As it's run here, against 33 measured levels of 4d and 5d metals on a site (21 in Si or Ge), this method was 0.18 eV off on average, or 14% of the gap (35% at worst), and mostly too high, where guessing mid-gap is 26% off. Any that it didn't find in the gap (5) count as at its edge. That passed our mark. The tests of the method as it's run here weren't blind: the calculation, and our rules for which values count, were refined after results on those cases had been seen, though nothing was fitted to them. Formation energies were checked only for 8 interstitial 3d metals in Si, and were 0.43 eV (16%) from measured ones on average, and mostly too low.", "formation_energies": "They are VASP's, all lowered by 0.04 eV, which is our DFT code's difference from it on single points at a charge of 0, each with its own elements. That is because VASP's PAW files here are lighter."}, "values": {"host_band_gap_in_HSE06_eV": 1.16, "stable_charges": [1, 0], "transition_levels": [{"charges": "+1/0", "above_valence_band_eV": 0.15, "below_conduction_band_eV": 1.0}], "formation_energy_with_fermi_level_at_valence_band_top_eV": {"+1": 0.74, "0": 0.89}, "formation_energy_with_fermi_level_in_mid_gap_eV": 0.89, "growth_for_these_energies": {"favours_the_defect": "most", "chemical_potentials_from_elements_at_0_K_eV": {"Pd": -0.63}, "in_equilibrium_with": ["solid Pd₁₃In₉ (structure by analogy)", "solid In₂Se₃ (structure from our own calculations)"]}, "unpaired_electrons": {"+1": 1, "0": 0}, "capture_of_a_carrier": {"check_of_the_relaxation_energy": {"method": "r²SCAN+rVV10 in VASP, on its own structures, corrected for each cell's size", "in_the_first_supercell_at_one_k_point_eV": 0.09, "in_128_atoms_with_four_k_points_eV": 0.11}, "charge_before": 1, "captures": "electron", "zero_phonon_line_eV": 1.0, "relaxation_energy_eV": 0.09, "mean_phonon_energy_meV": null, "huang_rhys_factor": null, "classical_barrier_to_nonradiative_capture_eV": null, "emission_peak_if_radiative_eV": 0.91, "emission_width_at_300_K_eV": 0.16}}, "bader_charges": {"method": "Bader's partition of r²SCAN+rVV10's density in our DFT code, on VASP's structures and spins, in units of e. They are usually much smaller than formal charges.", "by_the_cell's_charge": {"+1": {"guest": -0.4, "nearest_neighbours": [{"element": "In", "count": 6, "mean_charge": 0.83, "in_the_perfect_crystal": 0.77}, {"element": "Se", "count": 2, "mean_charge": -0.65, "in_the_perfect_crystal": -0.77}]}, "0": {"guest": -0.46, "nearest_neighbours": [{"element": "In", "count": 6, "mean_charge": 0.8, "in_the_perfect_crystal": 0.77}, {"element": "Se", "count": 2, "mean_charge": -0.69, "in_the_perfect_crystal": -0.77}]}}}, "second_code": {"method": "Our DFT code repeated the stable states in r²SCAN+rVV10 as single points on VASP's structures and spins, with its own PAW files and its own energies of the elements. It then searched each for a lower electronic state, with the spin free and the atoms held. The structures, the band edges, any change in a larger supercell and any hydrogen-like estimate are taken from the first calculation, so those aren't checked.", "levels_above_valence_band": {"(+1/0)": {"VASP_eV": 0.15, "dft_eV": 0.16, "difference_as_percent_of_the_gap": 0.3}}, "formation_energy_from_the_elements_in_mid_gap": {"VASP_eV": 0.3, "dft_eV": 0.26, "difference_as_percent": -14.1}, "search_by_charge": {"+1": "It found no state more than 0.05 eV lower.", "0": "It found no state more than 0.05 eV lower."}}, "g0w0": {"method": "Our DFT code ran G₀W₀ from r²SCAN, without spin–orbit coupling, on the host's own cell, with a k-mesh of 7×7×3, and on the defect's closed shells, with the supercell's 48 sites and one k-point. A closed shell's quasiparticle gives the level with the atoms held, and our own code corrects that for the cell's size, taking its charge as a point. VASP's energy of the relaxation that follows is added where an electron leaves, and subtracted where one arrives. A level that takes several electrons at once is the mean of its steps. These levels weren't converged in the cell's size or checked against measurements, and a d or f level can depend strongly on the functional from which G₀W₀ starts.", "host's_gap_eV": 1.38, "levels": {"(+1/0)": {"r²SCAN+rVV10's_level_as_percent_of_HSE06's_gap": 13, "G₀W₀'s_level_above_its_valence_band_eV": 0.24, "as_percent_of_its_gap": 17, "steps": [{"from_charge": 0, "to_charge": 1, "G₀W₀'s_level_with_the_atoms_held_eV": 0.24, "r²SCAN+rVV10's_relaxation_energy_eV": 0.1, "change_in_a_larger_supercell_eV": -0.09}]}}}}, "HSE06": {"method": {"name": "HSE06 supercell at one k-point, with the atoms relaxed from where r²SCAN+rVV10 left them after a search in PBEsol, and corrected for its size, with r²SCAN+rVV10's changes of energy in a larger supercell of 128 atoms at four k-points", "program": "Our DFT code, after the semilocal runs in VASP 6.6.1, with our own scripts for the search, the relaxations and the size correction", "known_error": "As it's run here, against 9 measured levels of interstitials (all in Si or Ge), this method was 0.13 eV off on average, or 12% of the gap (28% at worst), where guessing mid-gap is 26% off. Any that it didn't find in the gap (2) count as at its edge. That missed our pass mark, since it lacked over a fifth of the levels. It gave no value for 1 more. As it's run here, against 33 measured levels of 4d and 5d metals on a site (21 in Si or Ge), this method was 0.12 eV off on average, or 10% of the gap (32% at worst), and mostly too high, where guessing mid-gap is 26% off. Any that it didn't find in the gap (6) count as at its edge. That passed our mark. The tests of the method as it's run here weren't blind: the calculation, and our rules for which values count, were refined after results on those cases had been seen, though nothing was fitted to them."}, "values": {"host_band_gap_eV": 1.15, "stable_charges": [1, 0], "transition_levels": [{"charges": "+1/0", "above_valence_band_eV": 0.12, "below_conduction_band_eV": 1.03}]}}, "DD-RSH-CAM": {"method": {"name": "DD-RSH-CAM supercell at one k-point, with the atoms relaxed from where r²SCAN+rVV10 left them after a search in PBEsol, and corrected for its size, with r²SCAN+rVV10's changes of energy in a larger supercell of 128 atoms at four k-points", "program": "Our DFT code, after the semilocal runs in VASP 6.6.1, with our own scripts for the search, the relaxations and the size correction", "known_error": "As it's run here, against 9 measured levels of interstitials (all in Si or Ge), this method was 0.23 eV off on average, or 20% of the gap (54% at worst), and mostly too high, where guessing mid-gap is 26% off. Any that it didn't find in the gap (2) count as at its edge. That missed our pass mark, since it lacked over a fifth of the levels. It gave no value for 1 more. As it's run here, against 31 measured levels of 4d and 5d metals on a site (21 in Si or Ge), this method was 0.17 eV off on average, or 13% of the gap (32% at worst), and mostly too high, where guessing mid-gap is 25% off. Any that it didn't find in the gap (6) count as at its edge. That passed our mark. It gave no value for 2 more. The tests of the method as it's run here weren't blind: the calculation, and our rules for which values count, were refined after results on those cases had been seen, though nothing was fitted to them."}, "values": {"host_band_gap_eV": 1.45, "stable_charges": [1, 0], "transition_levels": [{"charges": "+1/0", "above_valence_band_eV": 0.21, "below_conduction_band_eV": 1.23}], "capture_of_a_carrier": {"check_of_the_relaxation_energy": {"method": "r²SCAN+rVV10 in VASP, on its own structures, corrected for each cell's size", "in_the_first_supercell_at_one_k_point_eV": 0.09, "in_128_atoms_with_four_k_points_eV": 0.11}, "charge_before": 1, "captures": "electron", "zero_phonon_line_eV": 1.23, "relaxation_energy_eV": 0.14, "mean_phonon_energy_meV": 24, "huang_rhys_factor": 5.8, "classical_barrier_to_nonradiative_capture_eV": 2.14, "emission_peak_if_radiative_eV": 1.09, "emission_width_at_300_K_eV": 0.21}}}}, "agreement": "The functionals r²SCAN+rVV10, HSE06 and DD-RSH-CAM agree that this defect can turn positive (a donor level), and that it is stable at a charge of +1 and 0. A level counts here however deep it is, and needn't dope the crystal. The one level that can be compared is (+1/0): r²SCAN+rVV10, HSE06 and DD-RSH-CAM put it 13%, 10% and 14% of the way up their gaps, and differ by 4% of the gap. These results aren't independent: the hybrids start from r²SCAN+rVV10's structures and spins, or from each other's, and try no other charge, and r²SCAN+rVV10 takes HSE06's band edges.", "formation_energy_from_the_elements_in_mid_gap": {"about": "The guest comes from its element at 0 K, and any atom that it replaces returns to its own, so no compound limits their chemical potentials. The Fermi level is in the middle of HSE06's gap, and each method has its own lowest charge there. The elements have r²SCAN's structures and magnetic orders in each method, but for weak moments and moves worth under 0.05 eV, and any change that r²SCAN found in a larger supercell is added in each. Unless it's noted otherwise, the r²SCAN and rev-vdW-DF2 values are VASP's, shifted by our DFT code's difference from it on single points in r²SCAN. The HSE06 value comes from the same code and supercells as its levels, with no dispersion forces. The rev-vdW-DF2 value comes from single points in VASP on r²SCAN's structures and spins, at each charge within 0.5 eV of the lowest in r²SCAN. HSE06's and rev-vdW-DF2's formation energies haven't been checked against measurements. HSE06's value rests on elemental Pd, and a hybrid is poorly suited to a metal with partly filled d bands.", "r²SCAN+rVV10": {"program": "VASP, shifted towards our DFT code", "charge": 0, "energy_eV": 0.26}, "HSE06": {"program": "our DFT code", "charge": 0, "energy_eV": -0.07, "by_charge_with_fermi_level_at_valence_band_top_eV": {"+1": -0.18, "0": -0.07}}, "rev-vdW-DF2": {"program": "VASP, shifted towards our DFT code", "charge": 0, "energy_eV": 0.26}, "agreement": {"on_the_sign": "too near zero to tell", "spread_eV": 0.33, "spread_as_percent_of_the_mean_size": 168}}, "explaining_quantities": {"about": "These are for the first supercell, and the charges that came out stable, except those whose energy is only an estimate. Each functional relaxes from the last one's structure, and stops once it's predicted to gain under 8 meV more (16 in r²SCAN, after its first step), so distances may be a few hundredths of an Å off its own minimum, or still the last one's. One k-point can split bonds that should be equal, by as much as 6% for a soft centre in a narrow gap, and so a splitting of that size doesn't show a real distortion. A guest's move off its site may be false too. Orbitals are Kohn–Sham ones at the supercell's one k-point, which misses the band edges, and count from that functional's own valence-band top with no correction for the cell's charge, so they aren't transition levels. The nearest atoms needn't all be bonded.", "host_band_edges_on_r²SCAN+rVV10's_structure_with_the_mean_potentials_aligned": {"r²SCAN+rVV10": {"valence_band_top_eV": 0.0, "conduction_band_bottom_eV": 0.79}, "HSE06": {"valence_band_top_eV": -0.2, "conduction_band_bottom_eV": 0.96}}, "host_static_permittivity_in_r²SCAN_principal_values": [7.6, 10.7, 10.7], "r²SCAN+rVV10": {"moments_and_shares": "within VASP's atomic spheres", "by_charge": {"+1": {"no_atom_moved_in_this_functional": true, "nearest_atoms_Å": {"Se": [2.65, 2.66], "In": [2.79, 2.79, 2.8, 2.8, 2.8, 2.81]}, "largest_move_of_a_host_atom_Å": 0.1, "the_cell's_moment_μB": 1, "moment_on_the_guest_μB": 0.16, "highest_filled_orbital": {"eV": 0.02, "percent_on_the_guest": 15}, "lowest_empty_orbital": {"eV": 0.2, "percent_on_the_guest": 22}}, "0": {"no_atom_moved_in_this_functional": true, "nearest_atoms_Å": {"Se": [2.69, 2.72], "In": [2.75, 2.76, 2.76, 2.78, 2.81, 2.82]}, "largest_move_of_a_host_atom_Å": 0.09, "the_cell's_moment_μB": 0, "highest_filled_orbital": {"eV": 0.17, "percent_on_the_guest": 23}, "lowest_empty_orbital": {"eV": 1.56, "percent_on_the_guest": 0}}}}, "HSE06": {"moments_and_shares": "Hirshfeld's and Voronoi's, in our DFT code", "by_charge": {"+1": {"nearest_atoms_Å": {"Se": [2.63, 2.64], "In": [2.8, 2.8, 2.8, 2.81, 2.81, 2.81]}, "largest_move_of_a_host_atom_Å": 0.1, "the_cell's_moment_μB": 1, "moment_on_the_guest_μB": 0.2, "highest_filled_orbital": {"eV": 0.01, "percent_on_the_guest": 8}, "lowest_empty_orbital": {"eV": 0.53, "percent_on_the_guest": 17}}, "0": {"no_atom_moved_in_this_functional": true, "nearest_atoms_Å": {"Se": [2.67, 2.69], "In": [2.75, 2.76, 2.76, 2.77, 2.81, 2.82]}, "largest_move_of_a_host_atom_Å": 0.09, "the_cell's_moment_μB": 0, "highest_filled_orbital": {"eV": 0.19, "percent_on_the_guest": 14}, "lowest_empty_orbital": {"eV": 1.99, "percent_on_the_guest": 1}}}}, "DD-RSH-CAM": {"moments_and_shares": "Hirshfeld's and Voronoi's, in our DFT code", "by_charge": {"+1": {"nearest_atoms_Å": {"Se": [2.64, 2.64], "In": [2.8, 2.81, 2.81, 2.81, 2.82, 2.82]}, "largest_move_of_a_host_atom_Å": 0.11, "the_cell's_moment_μB": 1, "moment_on_the_guest_μB": 0.23, "highest_filled_orbital": {"eV": -0.07, "percent_on_the_guest": 6}, "lowest_empty_orbital": {"eV": 0.82, "percent_on_the_guest": 18}}, "0": {"no_atom_moved_in_this_functional": true, "nearest_atoms_Å": {"Se": [2.68, 2.7], "In": [2.76, 2.76, 2.77, 2.78, 2.81, 2.82]}, "largest_move_of_a_host_atom_Å": 0.09, "the_cell's_moment_μB": 0, "highest_filled_orbital": {"eV": 0.12, "percent_on_the_guest": 11}, "lowest_empty_orbital": {"eV": 2.29, "percent_on_the_guest": 1}}}}}, "structure": {"host": {"relaxed_in": "r²SCAN+rVV10", "relaxed_by": "our DFT code", "cell": {"a": 4.019, "c": 25.252}, "sites": [["In", "3a", 0, 0, 0], ["In", "3a", 0, 0, 0.1103], ["Se", "3a", 0, 0, 0.2832], ["Se", "3a", 0, 0, 0.4938]], "starting_structure": "a calculated one from the Materials Project"}, "defect_in_r²SCAN+rVV10": {"supercell_vectors_Å": [[-8.038, 2.32, -8.417], [-2.01, -8.122, -8.417], [-10.048, 1.16, 8.417]], "the_16_nearest_atoms_from_the_guest_by_charge_Å": {"+1": [["Se", 0.01, 0.01, -2.65], ["Se", 0.01, 0.0, 2.66], ["In", 0.01, -2.4, -1.43], ["In", -2.08, 1.2, 1.43], ["In", 0.0, -2.4, 1.43], ["In", -2.08, 1.21, -1.43], ["In", 2.09, 1.2, 1.43], ["In", 2.09, 1.22, -1.42], ["In", -4.01, -2.31, -1.39], ["Se", -2.02, -3.49, -2.67], ["Se", -1.99, 3.5, 2.69], ["In", -4.01, -2.32, 1.4], ["Se", 2.03, -3.48, -2.69], ["Se", 2.03, -3.48, 2.68], ["Se", -2.0, 3.5, -2.69], ["Se", -4.03, -0.01, 2.69]], "0": [["Se", 0.06, 0.03, 2.69], ["Se", 0.04, 0.03, -2.72], ["In", -2.03, 1.21, 1.4], ["In", 0.03, -2.37, 1.41], ["In", 0.04, -2.37, -1.43], ["In", -2.04, 1.21, -1.43], ["In", 2.11, 1.23, 1.39], ["In", 2.1, 1.23, -1.43], ["In", -3.97, -2.28, 1.37], ["In", -3.98, -2.28, -1.41], ["Se", -3.99, 0.02, 2.69], ["Se", -2.0, -3.45, 2.7], ["Se", -1.99, -3.45, -2.71], ["Se", -1.96, 3.52, 2.67], ["Se", 2.07, -3.46, 2.68], ["In", 4.05, -2.28, 1.38]]}}}, "notes": {"on all the methods": ["Charges from +4 to −2 were calculated, in a supercell of 48 atoms whose images lie 11.9 Å apart. There, at one mean-value k-point, away from Γ, VASP relaxed 101 defect structures with PBEsol, and then, with r²SCAN+rVV10, the best at each charge that the defect held. A relaxation stops, often at its first step in the second functional, once it is predicted to gain under 4 meV more in the first or 8 meV in the second (16 after its first step), and that gain is counted. One that runs out of steps may have up to 50 meV left. The size correction (after Kumagai and Oba) uses a static permittivity of 7.6 to 10.7 by axis. Of the structures in PBEsol, 60 began from random places, at charges of +2, +1 and 0, and ten of these came to no usable end. An earlier best structure at each such charge was also relaxed further in PBEsol, towards a tolerance of 0.2 meV. Where PBEsol left other forms near the best there, the lowest few were relaxed in r²SCAN+rVV10 too. That stage found no clearly lower state that is counted. Since the first supercell's size can decide between close structures, three more of them, at charges of +1 and 0, were relaxed in r²SCAN+rVV10 in a larger one too. No clearly lower state came of that. Its best at −1 and −2 was so far from stable in PBEsol that it was taken no further.", "Only its likeliest places and some random ones were calculated, so a lower one may have been missed.", "A guest that takes a host atom's site, and leaves that atom between the others, can count as this defect too, but the search often misses such forms. The values aren't compared with those of the two as separate defects, which may cost less.", "Only the nearest neighbours are listed, so longer bonds may be left out.", "Every value leaves out spin–orbit coupling, which in r²SCAN+rVV10 narrows the host's gap by 0.02 eV (3%).", "The host was relaxed with its symmetry kept. On a coarser k-mesh that both codes took, VASP's gap with the supercell's PAW files differs from our DFT code's in HSE06 by −0.017 eV (−1.5%), and in DD-RSH-CAM by −0.008 eV (−0.5%).", "DD-RSH-CAM's share of exact exchange comes from the electronic permittivity in r²SCAN, and wasn't made self-consistent. Fitted to the screening in the random-phase approximation on r²SCAN's bands, its inverse range is 1.18 Å⁻¹.", "The search can still miss a lower structure. In 91 settled defects of a random sample, twelve further random starting structures at each charge that they held lowered the least energy at some Fermi level by over 0.1 eV in 11, in r²SCAN's first supercell. The median of those falls was 0.4 eV (17% of the gap), and the largest 1.9 eV. Counting unstable charges too, 27 of 424 states fell by over 0.1 eV. This record's search had one more round than was tested there, and how often that still misses a structure wasn't measured.", "To scale any error here, 0.1 eV is 8.7% of this crystal's gap in HSE06. The tests and other runs of ours that the methods' notes cite mostly used earlier builds of the programs."], "on r²SCAN+rVV10": ["Aligned by the mean electrostatic potential, HSE06's valence-band top lies 0.20 eV below r²SCAN+rVV10's, and its conduction-band bottom 0.17 eV above r²SCAN+rVV10's, whose gap is 0.79 eV with the supercell's settings. Unless it is said below, a deep level stays put while those edges move, so its depth changes by that edge's shift.", "With r²SCAN+rVV10, VASP also relaxed the states that are stable or nearly so in a larger supercell, of 128 atoms whose images lie 16.1 Å apart, and corrected them likewise. That changed their energies by +0.10 eV at +1 and +0.01 eV at 0. In that cell they and the perfect crystal were last relaxed with four k-points in place of one, which by itself changed their energies by up to 0.03 eV. The results include those changes, while the structures and the relaxation that follows a capture are the first cell's. Any other charge takes the change of the nearest one that was repeated. Counting from the valence-band top, the first cell alone gave (+1/0) at 0.25 eV.", "At a charge of +1, with one unpaired electron, it has 2 Se at 2.65 Å and 6 In at 2.80 Å. At a charge of 0, it has 2 Se at 2.70 Å and 6 In at 2.75 to 2.82 Å.", "From its element at 0 K, whatever else that would form, it costs 0.63 eV less.", "At a charge of +1 the defect can capture an electron from the conduction-band bottom, which frees 1.00 eV. The atoms then move, by 1.7 amu^½ Å in mass-weighted distance, and give 0.09 eV to phonons, so the emission peaks at 0.91 eV. Of that relaxation, 0.05 eV is the correction for the cell's size, mostly for the ions' polarisation beyond it. The motion and its forces are only those within the cell. They relax too little within the cell for the phonons' energy to be told from noise, but by a classical estimate the band is 0.16 eV wide at half its height at 300 K. As it came, that energy is 23 meV, for a Huang–Rhys factor of 4.1, which is only for information. The two states' parabolas cross 2.2 eV up, which is the classical barrier to capture without light. Any error in HSE06's gap passes into these energies. This isn't the light of a transition within Pd's own d or f shells, which wasn't calculated. With so little relaxation the barrier can't be told from noise either. In our tests of an earlier version of this method in GaN, emission peaks were 0.15 to 0.9 eV too low, or 4 to 26% of its gap.", "Where Pd has a partly filled d or f shell, its levels are less sure, since r²SCAN misplaces such a shell.", "These numbers aren't settled, and are only for information. With the Fermi level at the valence-band top, the formation energy came out at 1.27 eV at a charge of +2.", "The level (+1/0) lies inside r²SCAN's own valence band, and would leave the gap if it moved with that edge to HSE06's.", "The chemical potentials rest on energies at 0 K in r²SCAN+rVV10, by our DFT code, of the elements, the host and any competing phases, each relaxed within its symmetry and searched for lower magnetic states in small cells. Those phases were picked from lists of known and predicted crystals by earlier calculations and learned potentials' estimates, so one may have been missed. Unmeasured cells that seem to be only the host with a little of the guest weren't counted.", "The potentials depend on a compound of which our lists have no measured structure. If it isn't really so stable, the defect would usually cost less."], "on HSE06": ["Our DFT code then relaxed the perfect cell and three of the defect's structures in HSE06, on the same lattice but without dispersion forces. The perfect cell's atoms moved by up to 0.02 Å, which gained 0.04 eV, and the defect's structures were given the same moves beforehand. The valence-band top and the gap of 1.15 eV are HSE06's by our DFT code for the crystal's own cell, whose atoms were relaxed likewise, but on a k-mesh and with its symmetry kept. That narrowed the gap by 0.01 eV.", "At each structure's end our DFT code searched for a lower electronic state, with the net spin free. The atoms were held in that search, so it can miss a state that is lower only once they have moved. For the states that count it found none more than 0.03 eV lower.", "With r²SCAN+rVV10, VASP also relaxed the states that are stable or nearly so in a larger supercell, of 128 atoms whose images lie 16.1 Å apart, and corrected them likewise. That changed their energies by +0.10 eV at +1 and +0.01 eV at 0. In that cell they and the perfect crystal were last relaxed with four k-points in place of one, which by itself changed their energies by up to 0.03 eV. HSE06 wasn't run in that cell, and its energies at those charges are given the same changes. Any other charge takes the change of the nearest one that was repeated.", "As the Fermi level rises through the gap, the defect's charge goes from +1 to 0. (+1/0) lies 0.12 eV above the valence-band top and 1.03 eV below the conduction-band bottom. No negative state was found to be stable in the gap.", "Counting from the valence-band top, the study from r²SCAN+rVV10's energies, in HSE06's gap of 1.16 eV on r²SCAN's structure, has (+1/0) at 0.16 eV.", "At a charge of +1, with one unpaired electron, it has 2 Se at 2.64 Å and 6 In at 2.81 Å. At a charge of 0, it has 2 Se at 2.68 Å and 6 In at 2.75 to 2.82 Å.", "The defect's own relaxation in HSE06 gained 0.01 eV at +2, 0.01 eV at +1 and 0.00 eV at 0.", "Where Pd has a partly filled d or f shell, its levels are less sure, since its starting structures and spins come from semilocal functionals, and a hybrid too can misplace such a shell."], "on DD-RSH-CAM": ["Our DFT code then relaxed the perfect cell and three of the defect's structures in DD-RSH-CAM, on the same lattice but without dispersion forces. The perfect cell's atoms moved by up to 0.01 Å, which gained 0.04 eV, and the defect's structures were given the same moves beforehand. The valence-band top and the gap of 1.45 eV are DD-RSH-CAM's by our DFT code for the crystal's own cell, whose atoms were relaxed likewise, but on a k-mesh and with its symmetry kept. That narrowed the gap by 0.03 eV. DD-RSH-CAM's share of exact exchange falls from 100% at short range to 14% at long range, which is the inverse of the crystal's electronic permittivity, and is half way between at 0.4 Å.", "At each structure's end our DFT code searched for a lower electronic state, with the net spin free. The atoms were held in that search, so it can miss a state that is lower only once they have moved. For the states that count it found none more than 0.03 eV lower.", "With r²SCAN+rVV10, VASP also relaxed the states that are stable or nearly so in a larger supercell, of 128 atoms whose images lie 16.1 Å apart, and corrected them likewise. That changed their energies by +0.10 eV at +1 and +0.01 eV at 0. In that cell they and the perfect crystal were last relaxed with four k-points in place of one, which by itself changed their energies by up to 0.03 eV. DD-RSH-CAM wasn't run in that cell, and its energies at those charges are given the same changes. Any other charge takes the change of the nearest one that was repeated.", "As the Fermi level rises through the gap, the defect's charge goes from +1 to 0. (+1/0) lies 0.21 eV above the valence-band top and 1.23 eV below the conduction-band bottom. No negative state was found to be stable in the gap.", "Counting from the valence-band top, the study from r²SCAN+rVV10's energies, in HSE06's gap of 1.2 eV, has (+1/0) at 0.16 eV. That puts (+1/0) 1.00 eV below HSE06's conduction-band bottom.", "At a charge of +1, with one unpaired electron, it has 2 Se at 2.64 Å and 6 In at 2.81 Å. At a charge of 0, it has 2 Se at 2.69 Å and 6 In at 2.76 to 2.82 Å.", "The defect's own relaxation in DD-RSH-CAM gained 0.02 eV at +2, 0.01 eV at +1 and 0.00 eV at 0.", "At a charge of +1 the defect can capture an electron from the conduction-band bottom, which frees 1.23 eV. The atoms then move, by 2.0 amu^½ Å in mass-weighted distance, and give 0.14 eV to phonons, so the emission peaks at 1.09 eV. Of that relaxation, 0.06 eV is the correction for the cell's size, mostly for the ions' polarisation beyond it. The motion and its forces are only those within the cell. By the forces that set off that motion, the phonons' mean energy is 24 meV, and so the Huang–Rhys factor is 5.8. That makes the band 0.14 eV wide at half its height in the cold, and 0.21 eV at 300 K. The two states' parabolas cross 2.1 eV up, which is the classical barrier to capture without light. Any error in DD-RSH-CAM's gap passes into these energies. Stiff modes rule the phonons' mean energy, so the Huang–Rhys factor is a lower bound. This isn't the light of a transition within Pd's own d or f shells, which wasn't calculated. This hybrid's light, as it's calculated here, wasn't checked against measurement.", "Where Pd has a partly filled d or f shell, its levels are less sure, since its starting structures and spins come from semilocal functionals, and a hybrid too can misplace such a shell."]}, "run_times": ["HSE06 single point, with a search for lower states, in our DFT code (48 atoms): 263 s on 8 vCPUs (AMD EPYC).", "HSE06 relaxation, with a search for lower states, in our DFT code, 4 runs (48 to 49 atoms): 224 to 778 s each on 8 vCPUs (AMD EPYC, Intel Xeon).", "HSE06 band edges of the host in our DFT code, 2 runs (4 atoms): 7 to 10 s each on 16 vCPUs (AMD EPYC, Intel Xeon).", "HSE06 relaxation of the host's own cell in our DFT code (4 atoms): 19 s on 8 vCPUs (Intel Xeon).", "DD-RSH-CAM single point, with a search for lower states, in our DFT code, 2 runs (48 to 49 atoms): 446 to 1,034 s each on 8 vCPUs (Intel Xeon).", "DD-RSH-CAM relaxation, with a search for lower states, in our DFT code, 4 runs (48 to 49 atoms): 335 to 3,029 s each on 8 vCPUs (AMD EPYC, Intel Xeon).", "DD-RSH-CAM band edges of the host in our DFT code, 2 runs (4 atoms): 15 to 27 s each on 16 vCPUs (Intel Xeon).", "DD-RSH-CAM relaxation of the host's own cell in our DFT code (4 atoms): 23 s on 8 vCPUs (Intel Xeon).", "HSE06 single point of a reference in our DFT code (1 atoms): 12 s on 8 vCPUs (AMD EPYC).", "r²SCAN+rVV10 single point, with a search for lower states, in our DFT code, 3 runs (48 to 49 atoms): 53 to 96 s each on 8 vCPUs (AMD EPYC, Intel Xeon).", "r²SCAN+rVV10 single point of a reference in our DFT code (1 atoms): 4 s on 8 vCPUs (AMD EPYC).", "G₀W₀ of the host in our DFT code (4 atoms): 77 s on 16 vCPUs (Intel Xeon).", "G₀W₀ of a doped supercell in our DFT code (49 atoms): 65 s on 16 vCPUs (AMD EPYC)."]}